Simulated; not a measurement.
{"pair": "Pb–Bi", "atomic_numbers": [82, 83], "series": ["Short-range repulsion between Pb and another atom", "Short-range repulsion between Bi and another atom"], "about": "The energy of two neutral atoms as they're pushed together, over that of the separate atoms in the same method. It sets how an ion scatters and slows in plasma etching, sputtering and implantation. Each value is that of the lowest electronic state found with the nuclei at rest. A real collision can be too fast to stay in that state, and can eject electrons, and in a solid the neighbours change the last few eV.", "method": "All-electron calculations in PySCF, spin-unrestricted, with scalar relativity (spin-free X2C), Gaussian nuclei, density fitting and no spin–orbit coupling. The basis is Dyall's uncontracted all-electron triple-zeta one, to which we added even-tempered diffuse functions, and d and f functions in its gaps. It has no counterpoise correction. Of the functionals, r²SCAN is the main one, and only ωB97M-V has a term for dispersion.", "search": "At each distance r²SCAN searched the spins and the numbers of filled σ, π, δ and φ orbitals, in the like double-zeta basis, with real orbitals and the symmetry C2v. It moved one electron at a time, tried the neighbouring distances' configurations and orbitals, and tried opposite spins on the two atoms. The other methods ranked up to twelve of its configurations within 2 eV of its lowest, in that basis. Its own lowest few and each of theirs were then run in the triple-zeta basis, where each method gives its lowest. They all start from r²SCAN's orbitals, so they can miss a state that it puts higher or lacks, as where Hartree–Fock would part the two spins further, or slide into another of the same symmetry. No solution's stability was tested, so one may be a saddle point, and too high. For each free atom, up to eight within 2 eV were run in every method. A d-block atom was also run from every high-spin filling of its s and d orbitals, and of their hybrids. Under about 100 eV, Hartree–Fock then made a like search of its own for the pair, and gives the lower of its two results. MP2 and CCSD(T) weren't run on that search's states.", "correlated_methods": "CCSD(T) is unrestricted MP2 in the triple-zeta basis, plus the difference between CCSD(T) and MP2 in the double-zeta one, without its highest empty orbitals. For the pair it's the lowest over the configurations that are lowest in r²SCAN, ωB97M-V or MP2. A run with an amplitude over 0.6 has broken down, and isn't counted, for the pair or for an atom. CCSD(T) also needs the same Hartree–Fock determinant in both bases. So under 100 eV it isn't given where a jump in the difference between their MP2 correlation energies suggests otherwise, as at about 0.2% of points. MP2 and CCSD(T) correlate the outer 29 of the 165 electrons, and are given only at distances where a gap still lies between those and the rest. In MP2 tests of four heavy pairs that freeze shallow shells, that raised the repulsion by up to 4% at 20 to 110 eV, and by up to 16% at a few eV.", "formulas": "ZBL, Kr–C and Molière aren't calculations of this pair. They're the general screened Coulomb formulas that simulators of sputtering and implantation use, with the last two on Firsov's screening length, as in SDTrimSP's manual (Mutzke et al., report IPP 2019-02).", "numerical_checks": "A sample of 89 pairs was searched again, about twice as widely. Atoms with open d shells are the hardest to search, and there is one such atom in 39 of those pairs, and two in 14. Of the sample's 1845 distances, the second search was over 0.05 eV lower at 5 (at worst by 0.08 eV, for Mg–La at 2.2 Å, or 4% of its energy of 2.11 eV), and the first at 4 (at worst by 0.12 eV, for Br–Zr at 2 Å, or 7.1% of its energy of -1.67 eV). At 24 test geometries of 12 pairs, a much finer grid, exact integrals on the same density, and dropping fewer nearly dependent functions each moved r²SCAN's repulsion by at most 0.004 eV, and at most 0.7%.", "lab_check": "This sort of pair hasn't been checked against measurements, which we have only for pairs of noble gases. Pairs of noble gases missed our check against 26 curves of 14 pairs, which were fitted to the scattering of fast beams between 1954 and 1974, and mostly come from one review (Leonas, Sov. Phys. Usp. 15, 266 (1973)). At the middles of those curves, from 0.4 to 78 eV, r²SCAN's closest approach is off by a mean 5.4% (the mark was 5%, the signed mean is +3.7% and the worst 13%), CCSD(T)'s by 5.4% and the ZBL formula's by 9.7%. In its changes between pairs, of a mean 0.61 Å, r²SCAN is off by 21% (the mark was a third), with the right sign in 219 of the 222 over 0.1 Å.", "doubts": ["All the methods lack spin–orbit coupling, which is strong in Bi and Pb. In rough tests of six pairs with W, Pt, Pb or Bi (smeared r²SCAN without spin, in the double-zeta basis), it raised the repulsion by 8 to 48% at 2 to 5 eV, and moved it by up to 5% near 35 eV, and by at most 0.6% over 200 eV. So the last few eV are probably too low, and the free atom's spin needn't be the real one's."], "free_atoms_in_r²SCAN": {"Pb": {"spin": 2, "highest_filled_level_eV": -4.2}, "Bi": {"spin": 3, "highest_filled_level_eV": -5.56}}, "energies_eV": [{"distance_Å": 0.45, "r²SCAN": 8685.5, "LDA": 8661.7, "PBE0": 8678.1, "ωB97M-V": 8682.8, "Hartree–Fock": 8695.7, "ZBL": 10071.7, "Kr–C": 8077.3, "Molière": 10448.3}, {"distance_Å": 0.5, "r²SCAN": 6115.4, "LDA": 6095.4, "PBE0": 6109.6, "ωB97M-V": 6114.0, "Hartree–Fock": 6125.2, "ZBL": 7192.7, "Kr–C": 5665.2, "Molière": 7522.5}, {"distance_Å": 0.6, "r²SCAN": 3302.9, "LDA": 3286.7, "PBE0": 3299.0, "ωB97M-V": 3302.6, "Hartree–Fock": 3315.5, "ZBL": 3868.0, "Kr–C": 2940.4, "Molière": 4021.1}, {"distance_Å": 0.7, "r²SCAN": 1916.8, "LDA": 1904.1, "PBE0": 1914.3, "ωB97M-V": 1917.4, "Hartree–Fock": 1929.1, "ZBL": 2193.8, "Kr–C": 1608.0, "Molière": 2213.4}, {"distance_Å": 0.8, "r²SCAN": 1155.1, "LDA": 1144.8, "PBE0": 1153.3, "ωB97M-V": 1156.0, "Hartree–Fock": 1165.9, "ZBL": 1295.5, "Kr–C": 911.7, "Molière": 1244.1}, {"distance_Å": 0.9, "r²SCAN": 719.5, "LDA": 710.5, "PBE0": 718.0, "ωB97M-V": 720.1, "Hartree–Fock": 728.2, "MP2": 721.6, "CCSD(T)": 723.2, "ZBL": 790.6, "Kr–C": 530.1, "Molière": 710.4}, {"distance_Å": 1.0, "r²SCAN": 455.7, "LDA": 448.3, "PBE0": 454.5, "ωB97M-V": 456.1, "Hartree–Fock": 464.3, "MP2": 456.4, "CCSD(T)": 458.3, "ZBL": 496.2, "Kr–C": 313.9, "Molière": 410.7}, {"distance_Å": 1.1, "r²SCAN": 291.5, "LDA": 285.6, "PBE0": 290.5, "ωB97M-V": 291.7, "Hartree–Fock": 298.2, "MP2": 291.6, "CCSD(T)": 293.1, "ZBL": 319.3, "Kr–C": 188.4, "Molière": 239.9}, {"distance_Å": 1.2, "r²SCAN": 188.1, "LDA": 183.3, "PBE0": 187.3, "ωB97M-V": 188.1, "Hartree–Fock": 193.3, "MP2": 187.7, "CCSD(T)": 188.9, "ZBL": 210.1, "Kr–C": 114.3, "Molière": 141.3}, {"distance_Å": 1.3, "r²SCAN": 122.3, "LDA": 118.4, "PBE0": 121.7, "ωB97M-V": 122.2, "Hartree–Fock": 126.5, "MP2": 121.6, "CCSD(T)": 122.7, "ZBL": 141.1, "Kr–C": 69.88, "Molière": 83.77}, {"distance_Å": 1.4, "r²SCAN": 80.01, "LDA": 76.72, "PBE0": 79.57, "ωB97M-V": 79.93, "Hartree–Fock": 83.62, "MP2": 79.19, "CCSD(T)": 80.12, "ZBL": 96.5, "Kr–C": 43.02, "Molière": 49.97}, {"distance_Å": 1.5, "r²SCAN": 52.46, "LDA": 49.62, "PBE0": 52.13, "ωB97M-V": 52.38, "Hartree–Fock": 55.71, "MP2": 51.62, "CCSD(T)": 52.45, "ZBL": 67.05, "Kr–C": 26.63, "Molière": 29.96}, {"distance_Å": 1.6, "r²SCAN": 34.27, "LDA": 31.79, "PBE0": 34.04, "ωB97M-V": 34.22, "Hartree–Fock": 37.3, "MP2": 33.49, "CCSD(T)": 34.23, "ZBL": 47.26, "Kr–C": 16.56, "Molière": 18.05}, {"distance_Å": 1.8, "r²SCAN": 13.98, "LDA": 11.96, "PBE0": 13.84, "ωB97M-V": 13.95, "Hartree–Fock": 16.73, "MP2": 13.36, "CCSD(T)": 13.95, "ZBL": 24.32, "Kr–C": 6.48, "Molière": 6.62}, {"distance_Å": 2.0, "r²SCAN": 4.717, "LDA": 3.01, "PBE0": 4.637, "ωB97M-V": 4.727, "Hartree–Fock": 7.312, "MP2": 4.259, "CCSD(T)": 4.721, "ZBL": 12.98, "Kr–C": 2.568, "Molière": 2.459}, {"distance_Å": 2.2, "r²SCAN": 0.558, "LDA": -0.945, "PBE0": 0.508, "ωB97M-V": 0.616, "Hartree–Fock": 3.053, "MP2": 0.285, "CCSD(T)": 0.598, "ZBL": 7.119, "Kr–C": 1.028, "Molière": 0.923}, {"distance_Å": 2.4, "r²SCAN": -1.135, "LDA": -2.506, "PBE0": -1.164, "ωB97M-V": -1.012, "Hartree–Fock": 1.147, "MP2": -1.381, "CCSD(T)": -1.144, "ZBL": 3.98, "Kr–C": 0.415, "Molière": 0.349}, {"distance_Å": 2.6, "r²SCAN": -1.839, "LDA": -3.101, "PBE0": -1.918, "ωB97M-V": -1.764, "Hartree–Fock": 0.128, "MP2": -1.804, "CCSD(T)": -1.792, "ZBL": 2.257, "Kr–C": 0.169, "Molière": 0.133}], "closest_approach": {"about": "The turning point of a head-on collision with that energy in the centre-of-mass frame, by interpolating each method's energies.", "values": [{"energy_eV": 1, "distance_Å": {"r²SCAN": 2.167, "LDA": 2.08, "PBE0": 2.164, "ωB97M-V": 2.171, "Hartree–Fock": 2.42, "MP2": 2.148, "CCSD(T)": 2.17, "ZBL": 2.893, "Kr–C": 2.206, "Molière": 2.184}, "formulas'_errors_in_%_of_r²SCAN's_distance": {"ZBL": 33.5, "Kr–C": 1.8, "Molière": 0.7}, "of_the_methods_but_Hartree–Fock": {"spread_in_%_of_r²SCAN's_distance": 4.2, "against_ZBL": "all stop the atoms closer together"}}, {"energy_eV": 3, "distance_Å": {"r²SCAN": 2.064, "LDA": 2.0, "PBE0": 2.061, "ωB97M-V": 2.065, "Hartree–Fock": 2.204, "MP2": 2.047, "CCSD(T)": 2.065, "ZBL": 2.499, "Kr–C": 1.966, "Molière": 1.96}, "formulas'_errors_in_%_of_r²SCAN's_distance": {"ZBL": 21.1, "Kr–C": -4.7, "Molière": -5.0}, "of_the_methods_but_Hartree–Fock": {"spread_in_%_of_r²SCAN's_distance": 3.1, "against_ZBL": "all stop the atoms closer together"}}, {"energy_eV": 10, "distance_Å": {"r²SCAN": 1.868, "LDA": 1.832, "PBE0": 1.865, "ωB97M-V": 1.867, "Hartree–Fock": 1.925, "MP2": 1.857, "CCSD(T)": 1.867, "ZBL": 2.086, "Kr–C": 1.707, "Molière": 1.717}, "formulas'_errors_in_%_of_r²SCAN's_distance": {"ZBL": 11.7, "Kr–C": -8.6, "Molière": -8.0}, "of_the_methods_but_Hartree–Fock": {"spread_in_%_of_r²SCAN's_distance": 1.9, "against_ZBL": "all stop the atoms closer together"}}, {"energy_eV": 30, "distance_Å": {"r²SCAN": 1.631, "LDA": 1.613, "PBE0": 1.629, "ωB97M-V": 1.63, "Hartree–Fock": 1.654, "MP2": 1.625, "CCSD(T)": 1.63, "ZBL": 1.735, "Kr–C": 1.475, "Molière": 1.5}, "formulas'_errors_in_%_of_r²SCAN's_distance": {"ZBL": 6.4, "Kr–C": -9.5, "Molière": -8.0}, "of_the_methods_but_Hartree–Fock": {"spread_in_%_of_r²SCAN's_distance": 1.1, "against_ZBL": "all stop the atoms closer together"}}, {"energy_eV": 100, "distance_Å": {"r²SCAN": 1.347, "LDA": 1.339, "PBE0": 1.346, "ωB97M-V": 1.347, "Hartree–Fock": 1.357, "MP2": 1.346, "CCSD(T)": 1.348, "ZBL": 1.39, "Kr–C": 1.227, "Molière": 1.266}, "formulas'_errors_in_%_of_r²SCAN's_distance": {"ZBL": 3.2, "Kr–C": -8.9, "Molière": -6.0}, "of_the_methods_but_Hartree–Fock": {"spread_in_%_of_r²SCAN's_distance": 0.7, "against_ZBL": "all stop the atoms closer together"}}, {"energy_eV": 300, "distance_Å": {"r²SCAN": 1.093, "LDA": 1.089, "PBE0": 1.093, "ωB97M-V": 1.094, "Hartree–Fock": 1.099, "MP2": 1.094, "CCSD(T)": 1.095, "ZBL": 1.115, "Kr–C": 1.009, "Molière": 1.058}, "formulas'_errors_in_%_of_r²SCAN's_distance": {"ZBL": 1.9, "Kr–C": -7.7, "Molière": -3.2}, "of_the_methods_but_Hartree–Fock": {"spread_in_%_of_r²SCAN's_distance": 0.5, "against_ZBL": "all stop the atoms closer together"}}, {"energy_eV": 1000, "distance_Å": {"r²SCAN": 0.83, "LDA": 0.828, "PBE0": 0.83, "ωB97M-V": 0.83, "Hartree–Fock": 0.832, "ZBL": 0.852, "Kr–C": 0.783, "Molière": 0.839}, "formulas'_errors_in_%_of_r²SCAN's_distance": {"ZBL": 2.6, "Kr–C": -5.6, "Molière": 1.1}, "of_the_methods_but_Hartree–Fock": {"spread_in_%_of_r²SCAN's_distance": 0.3, "against_ZBL": "all stop the atoms closer together"}}, {"energy_eV": 3000, "distance_Å": {"r²SCAN": 0.617, "LDA": 0.616, "PBE0": 0.617, "ωB97M-V": 0.617, "Hartree–Fock": 0.618, "ZBL": 0.644, "Kr–C": 0.597, "Molière": 0.649}, "formulas'_errors_in_%_of_r²SCAN's_distance": {"ZBL": 4.4, "Kr–C": -3.3, "Molière": 5.1}, "of_the_methods_but_Hartree–Fock": {"spread_in_%_of_r²SCAN's_distance": 0.1, "against_ZBL": "all stop the atoms closer together"}}]}, "momentum_transfer_cross_section": {"about": "The classical scattering integral of 1 − cos θ over the impact area, at that energy in the centre-of-mass frame, by our own quadrature. A calculated curve counts only where it's positive, so the pair's attraction is left out. The nuclear stopping is the energy that the moving atom loses to one at rest, integrated over the impact area, and so is that area times half its loss in a head-on collision. It's for the elements' mean masses, and leaves out electronic stopping.", "values": [{"energy_eV": 100, "area_Å²": {"r²SCAN": 6.45, "LDA": 6.36, "PBE0": 6.44, "ωB97M-V": 6.45, "Hartree–Fock": 6.52, "MP2": 6.42, "CCSD(T)": 6.45, "ZBL": 6.91, "Kr–C": 5.26, "Molière": 5.55}, "formulas'_errors_in_%_of_r²SCAN's_area": {"ZBL": 7.2, "Kr–C": -18.4, "Molière": -14.0}, "nuclear_stopping": {"Pb on Bi": {"energy_in_the_laboratory_eV": 199, "eV_Å²": {"r²SCAN": 642.0, "ZBL": 688.0}}, "Bi on Pb": {"energy_in_the_laboratory_eV": 201, "eV_Å²": {"r²SCAN": 648.0, "ZBL": 694.0}}}}, {"energy_eV": 300, "area_Å²": {"r²SCAN": 4.33, "LDA": 4.3, "PBE0": 4.33, "ωB97M-V": 4.33, "Hartree–Fock": 4.37, "MP2": 4.33, "CCSD(T)": 4.34, "ZBL": 4.5, "Kr–C": 3.64, "Molière": 3.95}, "formulas'_errors_in_%_of_r²SCAN's_area": {"ZBL": 3.9, "Kr–C": -16.1, "Molière": -8.9}, "nuclear_stopping": {"Pb on Bi": {"energy_in_the_laboratory_eV": 597, "eV_Å²": {"r²SCAN": 1290.0, "ZBL": 1340.0}}, "Bi on Pb": {"energy_in_the_laboratory_eV": 603, "eV_Å²": {"r²SCAN": 1310.0, "ZBL": 1360.0}}}}, {"energy_eV": 1000, "area_Å²": {"r²SCAN": 2.59, "LDA": 2.57, "PBE0": 2.58, "ωB97M-V": 2.59, "Hartree–Fock": 2.6, "ZBL": 2.69, "Kr–C": 2.26, "Molière": 2.55}, "formulas'_errors_in_%_of_r²SCAN's_area": {"ZBL": 3.8, "Kr–C": -12.7, "Molière": -1.4}, "nuclear_stopping": {"Pb on Bi": {"energy_in_the_laboratory_eV": 1991, "eV_Å²": {"r²SCAN": 2580.0, "ZBL": 2670.0}}, "Bi on Pb": {"energy_in_the_laboratory_eV": 2009, "eV_Å²": {"r²SCAN": 2600.0, "ZBL": 2700.0}}}}, {"energy_eV": 3000, "area_Å²": {"r²SCAN": 1.48, "LDA": 1.47, "PBE0": 1.48, "ωB97M-V": 1.48, "Hartree–Fock": 1.48, "ZBL": 1.58, "Kr–C": 1.35, "Molière": 1.58}, "formulas'_errors_in_%_of_r²SCAN's_area": {"ZBL": 6.9, "Kr–C": -8.4, "Molière": 7.1}, "nuclear_stopping": {"Pb on Bi": {"energy_in_the_laboratory_eV": 5974, "eV_Å²": {"r²SCAN": 4420.0, "ZBL": 4720.0}}, "Bi on Pb": {"energy_in_the_laboratory_eV": 6026, "eV_Å²": {"r²SCAN": 4450.0, "ZBL": 4760.0}}}}]}, "electronic_states": {"about": "In r²SCAN. The screening is the energy as a share of the bare nuclei's repulsion. The spin is the excess of electrons with one spin over those with the other, or 2S. Where S² is well over S(S + 1), the determinant mixes several spin states, and its spin needn't be the true ground state's. Other methods' spins are given where their lowest configuration's differs. A dipole is positive if the second atom's end is. The next configuration's energy is over the lowest's, and is given only where one that was run lies within 1 eV. It has to differ in its numbers of σ, π, δ or φ electrons, or of doubly filled orbitals.", "values": [{"distance_Å": 0.45, "screening": 0.0399, "electrons": "54 σ, 64 π, 35 δ, 12 φ", "spin": 1, "S²": 0.75, "highest_filled_level_eV": -2.67, "dipole_D": 0.31, "next_configuration_eV": 0.25, "starts_tried": 16}, {"distance_Å": 0.5, "screening": 0.0312, "electrons": "54 σ, 66 π, 33 δ, 12 φ", "spin": 3, "S²": 3.76, "highest_filled_level_eV": -3.38, "dipole_D": 0.49, "next_configuration_eV": 0.49, "starts_tried": 24}, {"distance_Å": 0.6, "screening": 0.0202, "electrons": "54 σ, 67 π, 32 δ, 12 φ", "spin": 1, "S²": 0.76, "highest_filled_level_eV": -3.12, "dipole_D": 0.47, "starts_tried": 28}, {"distance_Å": 0.7, "screening": 0.0137, "electrons": "54 σ, 68 π, 34 δ, 9 φ", "spin": 3, "S²": 3.76, "highest_filled_level_eV": -2.1, "dipole_D": 0.41, "starts_tried": 24}, {"distance_Å": 0.8, "screening": 0.00943, "electrons": "55 σ, 68 π, 34 δ, 8 φ", "spin": 3, "S²": 3.76, "highest_filled_level_eV": -2.17, "dipole_D": 0.32, "next_configuration_eV": 0.6, "starts_tried": 21}, {"distance_Å": 0.9, "screening": 0.00661, "electrons": "57 σ, 68 π, 32 δ, 8 φ", "spin": 1, "S²": 1.55, "highest_filled_level_eV": -2.82, "dipole_D": -0.37, "spin_in_other_methods": {"PBE0": 3, "ωB97M-V": 3, "Hartree–Fock": 3, "MP2": 3, "CCSD(T)": 3}, "next_configuration_eV": 0.33, "starts_tried": 20}, {"distance_Å": 1.0, "screening": 0.00465, "electrons": "57 σ, 68 π, 32 δ, 8 φ", "spin": 1, "S²": 0.76, "highest_filled_level_eV": -2.41, "dipole_D": -0.07, "starts_tried": 12}, {"distance_Å": 1.1, "screening": 0.00327, "electrons": "57 σ, 68 π, 32 δ, 8 φ", "spin": 1, "S²": 0.75, "highest_filled_level_eV": -2.4, "dipole_D": 0.21, "starts_tried": 8}, {"distance_Å": 1.2, "screening": 0.0023, "electrons": "57 σ, 68 π, 32 δ, 8 φ", "spin": 1, "S²": 0.75, "highest_filled_level_eV": -2.76, "dipole_D": 0.32, "starts_tried": 8}, {"distance_Å": 1.3, "screening": 0.00162, "electrons": "57 σ, 68 π, 32 δ, 8 φ", "spin": 1, "S²": 0.75, "highest_filled_level_eV": -3.22, "dipole_D": 0.29, "starts_tried": 8}, {"distance_Å": 1.4, "screening": 0.00114, "electrons": "57 σ, 68 π, 32 δ, 8 φ", "spin": 1, "S²": 0.75, "highest_filled_level_eV": -3.66, "dipole_D": 0.21, "starts_tried": 8}, {"distance_Å": 1.5, "screening": 0.000803, "electrons": "57 σ, 68 π, 32 δ, 8 φ", "spin": 1, "S²": 0.75, "highest_filled_level_eV": -4.05, "dipole_D": 0.11, "starts_tried": 8}, {"distance_Å": 1.6, "screening": 0.00056, "electrons": "57 σ, 68 π, 32 δ, 8 φ", "spin": 1, "S²": 0.76, "highest_filled_level_eV": -4.4, "dipole_D": 0.01, "starts_tried": 10}, {"distance_Å": 1.8, "screening": 0.000257, "electrons": "57 σ, 68 π, 32 δ, 8 φ", "spin": 1, "S²": 0.76, "highest_filled_level_eV": -4.98, "dipole_D": -0.2, "starts_tried": 10}, {"distance_Å": 2.0, "screening": 9.63e-05, "electrons": "57 σ, 68 π, 32 δ, 8 φ", "spin": 1, "S²": 0.76, "highest_filled_level_eV": -5.46, "dipole_D": -0.43, "starts_tried": 10}, {"distance_Å": 2.2, "screening": 1.25e-05, "electrons": "57 σ, 68 π, 32 δ, 8 φ", "spin": 1, "S²": 0.76, "highest_filled_level_eV": -5.55, "dipole_D": -0.71, "next_configuration_eV": 0.73, "starts_tried": 22}, {"distance_Å": 2.4, "screening": -2.78e-05, "electrons": "57 σ, 68 π, 32 δ, 8 φ", "spin": 1, "S²": 0.76, "highest_filled_level_eV": -5.25, "dipole_D": -1.03, "next_configuration_eV": 0.18, "starts_tried": 26}, {"distance_Å": 2.6, "screening": -4.88e-05, "electrons": "58 σ, 67 π, 32 δ, 8 φ", "spin": 1, "S²": 0.77, "highest_filled_level_eV": -4.96, "dipole_D": -1.1, "next_configuration_eV": 0.22, "starts_tried": 27}]}, "convergence_with_the_basis": [{"distance_Å": 0.6, "r²SCAN_eV": {"double_zeta": 3366.0, "triple_zeta": 3302.9, "quadruple_zeta": 3288.1}, "triple_over_quadruple_in_%": 0.5}, {"distance_Å": 1.1, "r²SCAN_eV": {"double_zeta": 298.3, "triple_zeta": 291.5, "quadruple_zeta": 290.1}, "triple_over_quadruple_in_%": 0.5}, {"distance_Å": 1.6, "r²SCAN_eV": {"double_zeta": 35.01, "triple_zeta": 34.27, "quadruple_zeta": 34.03}, "triple_over_quadruple_in_%": 0.7}, {"distance_Å": 2.0, "r²SCAN_eV": {"double_zeta": 4.836, "triple_zeta": 4.717, "quadruple_zeta": 4.627}, "triple_over_quadruple_in_%": 2.0}], "against_VASP": {"about": "How close VASP's PAW files can come. These are other runs than those above: r²SCAN without spin and with Fermi smearing of 0.3 eV, for the pair and its atoms, so that both codes treat spin and occupations alike. The values are free energies. VASP had its PBE-made files, a cubic box of 11 Å and the stated cutoff. Its error is against PySCF with all electrons, and includes those of its frozen cores, its overlapping spheres, its cutoff and its box, and that of PySCF's basis. The box's reached 3.5% in tests with Cs, at 3 eV. VASP's error is given as a percentage only where the all-electron repulsion is over 3 eV. A null is a run that didn't converge or finish, as VASP's may not where its spheres overlap far.", "values": [{"distance_Å": 1.2, "all_electrons_eV": 187.2, "VASP_eV": {"Pb and Bi at 400 eV": 78.17, "Pb_d and Bi_d at 400 eV": 111.1, "Pb_sv_GW and Bi_sv_GW at 900 eV": 184.9}, "error_in_%": {"Pb and Bi at 400 eV": -58.3, "Pb_d and Bi_d at 400 eV": -40.7, "Pb_sv_GW and Bi_sv_GW at 900 eV": -1.2}}, {"distance_Å": 1.3, "all_electrons_eV": 121.5, "VASP_eV": {"Pb and Bi at 400 eV": 62.78, "Pb_d and Bi_d at 400 eV": 81.35, "Pb_sv_GW and Bi_sv_GW at 900 eV": 121.7}, "error_in_%": {"Pb and Bi at 400 eV": -48.3, "Pb_d and Bi_d at 400 eV": -33.0, "Pb_sv_GW and Bi_sv_GW at 900 eV": 0.1}}, {"distance_Å": 1.4, "all_electrons_eV": 79.21, "VASP_eV": {"Pb and Bi at 400 eV": 49.21, "Pb_d and Bi_d at 400 eV": 59.69, "Pb_sv_GW and Bi_sv_GW at 900 eV": 80.13}, "error_in_%": {"Pb and Bi at 400 eV": -37.9, "Pb_d and Bi_d at 400 eV": -24.6, "Pb_sv_GW and Bi_sv_GW at 900 eV": 1.2}}, {"distance_Å": 1.5, "all_electrons_eV": 51.66, "VASP_eV": {"Pb and Bi at 400 eV": 37.4, "Pb_d and Bi_d at 400 eV": 42.91, "Pb_sv_GW and Bi_sv_GW at 900 eV": 52.58}, "error_in_%": {"Pb and Bi at 400 eV": -27.6, "Pb_d and Bi_d at 400 eV": -16.9, "Pb_sv_GW and Bi_sv_GW at 900 eV": 1.8}}, {"distance_Å": 1.6, "all_electrons_eV": 33.49, "VASP_eV": {"Pb and Bi at 400 eV": 27.31, "Pb_d and Bi_d at 400 eV": 29.82, "Pb_sv_GW and Bi_sv_GW at 900 eV": 34.09}, "error_in_%": {"Pb and Bi at 400 eV": -18.5, "Pb_d and Bi_d at 400 eV": -11.0, "Pb_sv_GW and Bi_sv_GW at 900 eV": 1.8}}, {"distance_Å": 1.8, "all_electrons_eV": 13.21, "VASP_eV": {"Pb and Bi at 400 eV": 12.3, "Pb_d and Bi_d at 400 eV": 12.79, "Pb_sv_GW and Bi_sv_GW at 900 eV": 13.36}, "error_in_%": {"Pb and Bi at 400 eV": -6.9, "Pb_d and Bi_d at 400 eV": -3.2, "Pb_sv_GW and Bi_sv_GW at 900 eV": 1.2}}, {"distance_Å": 2.0, "all_electrons_eV": 3.943, "VASP_eV": {"Pb and Bi at 400 eV": 3.723, "Pb_d and Bi_d at 400 eV": 3.983, "Pb_sv_GW and Bi_sv_GW at 900 eV": 3.982}, "error_in_%": {"Pb and Bi at 400 eV": -5.6, "Pb_d and Bi_d at 400 eV": 1.0, "Pb_sv_GW and Bi_sv_GW at 900 eV": 1.0}}, {"distance_Å": 2.2, "all_electrons_eV": -0.321, "VASP_eV": {"Pb and Bi at 400 eV": -0.42, "Pb_d and Bi_d at 400 eV": -0.295, "Pb_sv_GW and Bi_sv_GW at 900 eV": -0.305}}, {"distance_Å": 2.4, "all_electrons_eV": -2.237, "VASP_eV": {"Pb and Bi at 400 eV": -2.267, "Pb_d and Bi_d at 400 eV": -2.223, "Pb_sv_GW and Bi_sv_GW at 900 eV": -2.225}}]}, "run_times": ["a free atom's levels in PySCF, in r²SCAN and then Hartree–Fock, to choose its frozen core, 2 runs (1 atoms): 9 to 11 s each on 16 vCPUs (AMD EPYC, Intel Xeon).", "all-electron runs of a free atom in PySCF: a search of its configurations in r²SCAN, and then LDA, PBE0, ωB97M-V, Hartree–Fock, MP2 and CCSD(T), 2 runs (1 atoms): 84 to 89 s each on 16 vCPUs (AMD EPYC).", "all-electron runs of the pair at each distance in PySCF: a search of its configurations in r²SCAN, and then LDA, PBE0, ωB97M-V, Hartree–Fock, MP2 and CCSD(T) (2 atoms): 13,150 s on 32 vCPUs (AMD EPYC).", "a search of the pair's configurations, in all-electron Hartree–Fock in PySCF (2 atoms): 3,122 s on 32 vCPUs (AMD EPYC).", "all-electron r²SCAN single points without spin in PySCF, of the pair and its atoms (2 atoms): 636 s on 16 vCPUs (AMD EPYC)."]}